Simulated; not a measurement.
{"formula": "Ba4As2S", "space_group": "I-42d", "property": "spin–orbit splittings at the band edges", "method": {"name": "r²SCAN with spin–orbit coupling", "program": "dft", "known_error": "In our tests on 11 semiconductors with no atom heavier than tellurium, r²SCAN's split-off energies were typically 5% under the measured ones (in Carrier and Wei, arXiv:cond-mat/0403409), while its gaps are usually too narrow, and its spin splittings have had only one test against measurement (Sakano et al., arXiv:1205.3005)."}, "notes": ["The bands, and so the gap, were made self-consistent with spin–orbit coupling, with no atom moved.", "The remaining notes are on the crystal's structure and ground state.", "The gap in r²SCAN+rVV10 is typically 20 to 30% too narrow, by our tests."], "structure": {"cell": {"a": 9.819, "c": 9.806}, "sites": [["Ba", "16e", 0.0692, 0.1837, 0.3083], ["As", "8d", 0.3729, 0.25, 0.125], ["S", "4a", 0, 0, 0]], "relaxed_in": "r²SCAN+rVV10", "starting_structure": "a guess, made by putting other elements into another crystal's structure, and relaxing or resizing it with learned potentials"}, "values": {"r²SCAN_gap_without_the_coupling_eV": 1.46, "r²SCAN_gap_with_the_coupling_eV": 1.4, "valence_top_at": "Γ", "conduction_bottom_at": "Γ", "valence_spin_splitting_meV": 0, "valence_spin_splitting_coefficient_α_eV_Å": "under 0.05", "conduction_spin_splitting_meV": 0, "conduction_spin_splitting_coefficient_α_eV_Å": "under 0.05"}, "ground_state": {"method": "r²SCAN+rVV10", "program": "dft", "energy_above_hull_meV_per_atom": 0, "magnetic_order": "none"}, "notes_on_the_results": {"notes": ["Without the coupling, neither edge is a threefold level that lies clear of the other bands, so no split-off energy is given.", "Spins at the valence edge: the band's two branches lie within 1 meV of each other. Near Γ they have no splitting that is linear in k, or one with a coefficient under 0.05 eV Å. The fit gives about 0.025, which is too small to be resolved here.", "Spins at the conduction edge: the band's two branches lie within 1 meV of each other. Near Γ they have no splitting that is linear in k, or one with a coefficient under 0.05 eV Å. The fit gives about 0.019, which is too small to be resolved here."]}, "run_times": {"this_property": ["r²SCAN single point, 2 runs (14 atoms): 18 s (3×3×3 k-mesh) and 38 s (5×5×5 k-mesh) on 4 vCPUs (AMD EPYC).", "r²SCAN single point with band energies (14 atoms, 3×3×3 k-mesh, bands at 38 k-points): 15 s on 16 vCPUs (AMD EPYC).", "r²SCAN single point with band energies (14 atoms, 3×3×3 k-mesh, bands at 12 k-points): 21 s on 4 vCPUs (AMD EPYC).", "r²SCAN+SOC single point with band energies (14 atoms, 3×3×3 k-mesh, with a search for the band edges over many further k-points): 62 s on 16 vCPUs (AMD EPYC).", "Together these used 26 vCPU-minutes."]}}